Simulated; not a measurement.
{"material": "PtS₂ on HfSSe", "family": "stacked monolayers of transition-metal dichalcogenides", "design": {"first": "HfSSe", "second": "PtS2"}, "what": "The band offsets of one monolayer on another. The barrier for an electron is the second sheet's conduction edge less the first's, and for a hole the first's valence edge less the second's. Where a sheet's two faces are of different elements, the one named last faces the other sheet. A polar sheet's free structure may be given either way up. No sheet's stability was tested. Structures are Cartesian, in Å.", "method": "Each free sheet is relaxed in r²SCAN+rVV10 within its structure type, after a rough relaxation in PBEsol. Its band edges against the vacuum are HSE06's, with r²SCAN's shift by spin–orbit coupling. A slightly strained common cell, relaxed in r²SCAN+rVV10, adds the dipole that joining makes. It stands for a twisted or incommensurate stack, on which the spacing and binding depend. The sheets' mixing of states and screening of each other are left out, as are excitons, and an alloy is one ordered cell. All is in VASP, without spin polarisation.", "check_against_measurements": {"summary": "Five measured barriers for electrons, all between dichalcogenides of Mo, W or Pt, were missed by 0.07 eV on average, and the difference between two that share a sheet by 0.13 eV, against 0.29 for predicting no change. Three are differences of excitons' energies that neglect their binding, so are probably too small (Baranowski 2017, Catanzaro 2023, Zhao 2024), one is converted from a valence offset (Li 2021, with Goryca 2019's gaps), and the only one from tunnelling spectra was missed by 0.26 eV (Zhang 2025). No polar sheet, no sheet of Zr, Hf or Pd, and no gap or binding energy was checked.", "properties": {"barrier for electrons": {"bar": "missed, with only five measured junctions and four independent changes, where it asks for six of each (their error in a change was 0.13 eV, against 0.29 for predicting none)", "least_change_taken_as_resolved": "0.3 eV"}}, "failed": {"barrier for holes": "an error in a change of 1.12 eV, against a bar of 0.35 and 1.07 for predicting no change, mostly through three doubtful measurements among nine"}}, "first": {"name": "HfSSe", "formula": "HfSeS", "structure_type": "octahedra, like CdI₂", "edges_against_the_facing_vacuum_eV": {"r2SCAN": {"valence": -6.143, "conduction": -4.984}, "HSE06": {"valence": -6.394, "conduction": -4.838}, "HSE06_with_spin_orbit_shift": {"valence": -6.246, "conduction": -4.835}}, "edges_in_this_cell's_zone": ["Γ", "M"], "gap_eV": 1.411, "least_direct_gap_eV": 2.289, "vacuum_rise_from_far_to_facing_side_eV": 0.069, "before_relaxing": {"symbols": ["S", "Hf", "Se"], "cell": [[3.6465, 0.0, 0.0], [-1.82325, 3.157962, 0.0], [0.0, 0.0, 17.129279]], "positions": [[-0.0, 2.105308, 7.0], [0.0, 0.0, 8.438812], [1.82325, 1.052654, 10.129279]]}, "relaxed": {"symbols": ["S", "Hf", "Se"], "cell": [[3.689182, 0.0, 0.0], [-1.844591, 3.194925, 0.0], [0.0, 0.0, 16.992775]], "positions": [[-0.0, 2.12995, 7.0], [-0.0, 0.0, 8.385896], [1.844591, 1.064975, 9.992775]]}}, "second": {"name": "PtS2", "formula": "PtS2", "structure_type": "octahedra, like CdI₂", "edges_against_the_facing_vacuum_eV": {"r2SCAN": {"valence": -6.638, "conduction": -4.574}, "HSE06": {"valence": -7.033, "conduction": -4.344}, "HSE06_with_spin_orbit_shift": {"valence": -6.944, "conduction": -4.323}}, "edges_in_this_cell's_zone": ["0.49 Å⁻¹ from Γ", "0.46 Å⁻¹ from Γ"], "gap_eV": 2.621, "least_direct_gap_eV": 2.742, "vacuum_rise_from_far_to_facing_side_eV": -0.0, "before_relaxing": {"symbols": ["S", "Pt", "S"], "cell": [[3.4463, 0.0, 0.0], [-1.72315, 2.984583, 0.0], [0.0, 0.0, 16.719636]], "positions": [[-0.0, 1.989722, 7.0], [0.0, 0.0, 8.359818], [1.72315, 0.994861, 9.719636]]}, "relaxed": {"symbols": ["S", "Pt", "S"], "cell": [[3.526141, 0.0, 0.0], [-1.76307, 3.053728, 0.0], [0.0, 0.0, 16.491463]], "positions": [[-0.0, 2.035818, 7.0], [-0.0, 0.0, 8.245732], [1.76307, 1.017909, 9.491463]]}}, "alignment": "type I, with both carriers lowest in HfSSe", "barriers_from_first_into_second_eV": {"electron": 0.519, "hole": 0.691}, "stack": {"principal_strains": [[-0.0026, -0.0026], [0.0026, 0.0026]], "spacing_A": 3.416, "rigid_binding_meV_per_A2": 14.34, "rise_of_second_sheet_by_the_dipole_eV": 0.007, "before_relaxing": {"symbols": ["S", "Hf", "Se", "S", "Hf", "Se", "S", "Hf", "Se", "S", "Hf", "Se", "S", "Hf", "Se", "S", "Hf", "Se", "S", "Hf", "Se", "S", "Hf", "Se", "S", "Hf", "Se", "S", "Hf", "Se", "S", "Hf", "Se", "S", "Hf", "Se", "S", "Pt", "S", "S", "Pt", "S", "S", "Pt", "S", "S", "Pt", "S", "S", "Pt", "S", "S", "Pt", "S", "S", "Pt", "S", "S", "Pt", "S", "S", "Pt", "S", "S", "Pt", "S", "S", "Pt", "S", "S", "Pt", "S", "S", "Pt", "S"], "cell": [[12.746734, 0.0, 0.0], [6.373368, 11.038996, 0.0], [0.0, 0.0, 22.823238]], "positions": [[5.31114, 5.519498, 7.0], [3.186684, 5.519498, 8.385896], [4.248912, 3.679665, 9.992775], [8.497823, 7.359331, 7.0], [6.373368, 7.359331, 8.385896], [7.435595, 5.519498, 9.992775], [11.684507, 9.199164, 7.0], [9.560051, 9.199164, 8.385896], [10.622279, 7.359331, 9.992775], [2.124456, 0.0, 7.0], [0.0, 0.0, 8.385896], [7.435596, 9.199164, 9.992775], [5.311139, 1.839833, 7.0], [3.186684, 1.839833, 8.385896], [4.248911, -0.0, 9.992775], [8.497823, 3.679665, 7.0], [6.373367, 3.679665, 8.385896], [7.435595, 1.839833, 9.992775], [11.684507, 5.519498, 7.0], [9.560051, 5.519498, 8.385896], [10.622279, 3.679665, 9.992775], [14.871191, 7.359331, 7.0], [12.746735, 7.359331, 8.385896], [13.808962, 5.519498, 9.992775], [5.31114, 9.199164, 7.0], [15.933419, 9.199164, 8.385896], [4.248912, 7.359331, 9.992775], [8.497823, 0.0, 7.0], [6.373367, 0.0, 8.385896], [13.808963, 9.199164, 9.992775], [11.684506, 1.839833, 7.0], [9.560051, 1.839833, 8.385896], [10.622278, -0.0, 9.992775], [2.124456, 3.679665, 7.0], [12.746734, 3.679665, 8.385896], [1.062228, 1.839833, 9.992775], [16.488548, 6.680178, 15.823238], [16.978807, 8.661536, 14.577506], [15.017772, 8.095433, 13.331775], [13.056735, 7.529331, 15.823238], [13.546994, 9.510689, 14.577506], [11.585959, 8.944587, 13.331775], [14.037253, 4.132717, 15.823238], [14.527512, 6.114075, 14.577506], [12.566476, 5.547973, 13.331775], [9.624922, 8.378485, 15.823238], [10.115181, 10.359843, 14.577506], [8.154146, 9.79374, 13.331775], [10.60544, 4.981871, 15.823238], [11.095699, 6.963228, 14.577506], [9.134663, 6.397126, 13.331775], [11.585958, 1.585256, 15.823238], [12.076216, 3.566614, 14.577506], [10.115181, 3.000512, 13.331775], [7.173627, 5.831024, 15.823238], [7.663886, 7.812382, 14.577506], [5.70285, 7.24628, 13.331775], [8.154145, 2.43441, 15.823238], [8.644403, 4.415768, 14.577506], [6.683368, 3.849666, 13.331775], [15.508031, 10.076792, 15.823238], [9.624921, 1.019154, 14.577506], [7.663886, 0.453051, 13.331775], [4.722332, 3.283564, 15.823238], [5.212591, 5.264921, 14.577506], [3.251555, 4.698819, 13.331775], [12.076218, 10.925946, 15.823238], [6.193108, 1.868307, 14.577506], [4.232073, 1.302205, 13.331775], [2.271037, 0.736103, 15.823238], [2.761295, 2.717461, 14.577506], [13.546994, 2.151358, 13.331775], [6.193109, 9.227638, 15.823238], [0.31, 0.17, 14.577506], [17.469067, 10.642894, 13.331775]]}, "relaxed": {"symbols": ["S", "Hf", "Se", "S", "Hf", "Se", "S", "Hf", "Se", "S", "Hf", "Se", "S", "Hf", "Se", "S", "Hf", "Se", "S", "Hf", "Se", "S", "Hf", "Se", "S", "Hf", "Se", "S", "Hf", "Se", "S", "Hf", "Se", "S", "Hf", "Se", "S", "Pt", "S", "S", "Pt", "S", "S", "Pt", "S", "S", "Pt", "S", "S", "Pt", "S", "S", "Pt", "S", "S", "Pt", "S", "S", "Pt", "S", "S", "Pt", "S", "S", "Pt", "S", "S", "Pt", "S", "S", "Pt", "S", "S", "Pt", "S"], "cell": [[12.746734, 0.0, 0.0], [6.373368, 11.038996, 0.0], [0.0, 0.0, 22.90029]], "positions": [[5.309996, 5.519361, 7.0008], [3.186361, 5.519113, 8.390505], [4.250721, 3.678055, 10.003059], [8.498771, 7.357524, 7.000627], [6.372977, 7.359584, 8.390144], [7.435264, 5.520047, 10.004714], [11.685413, 9.199695, 7.000538], [9.559927, 9.199435, 8.39117], [10.623076, 7.358952, 10.004468], [2.123756, -0.001412, 7.000102], [-0.000214, 9.2e-05, 8.391626], [7.432733, 9.19649, 9.997751], [5.311676, 1.838511, 7.000628], [3.186758, 1.839381, 8.390838], [4.248796, -0.002997, 10.002078], [8.497792, 3.681228, 7.000517], [6.373622, 3.679578, 8.389841], [7.435078, 1.842014, 10.002776], [11.683956, 5.520649, 7.000264], [9.560246, 5.519937, 8.390771], [10.624504, 3.68293, 9.996718], [14.872008, 7.358932, 7.000527], [12.746608, 7.359296, 8.39145], [13.812218, 5.519821, 10.001361], [18.057957, 9.199682, 7.000202], [15.933175, 9.199215, 8.391148], [16.993657, 7.359315, 10.003104], [8.495337, 0.000321, 7.000341], [6.373722, -0.000185, 8.391297], [13.807702, 9.200349, 10.004535], [11.684898, 1.839205, 7.0], [9.560449, 1.840051, 8.390935], [10.619434, 0.00217, 9.994133], [2.12617, 3.681241, 7.000239], [12.746831, 3.679472, 8.391299], [13.810835, 1.837807, 9.992103], [16.48808, 6.679701, 15.90029], [16.979385, 8.6603, 14.656976], [15.018109, 8.094828, 13.412633], [13.055944, 7.529113, 15.899077], [13.546373, 9.510393, 14.656398], [11.586909, 8.945363, 13.411999], [14.036861, 4.133101, 15.899018], [14.527591, 6.114249, 14.656232], [12.562413, 5.548636, 13.417024], [9.625926, 8.379463, 15.89901], [10.116073, 10.360174, 14.657242], [8.158834, 9.796733, 13.418756], [10.604618, 4.982469, 15.89935], [11.09551, 6.962665, 14.656145], [9.134987, 6.396937, 13.414201], [11.584994, 1.585411, 15.899588], [12.075825, 3.567295, 14.658429], [10.111881, 2.996471, 13.419433], [7.173736, 5.831572, 15.897089], [7.664142, 7.812372, 14.656174], [5.706082, 7.245472, 13.414131], [8.153989, 2.434776, 15.899132], [8.643406, 4.416121, 14.656139], [6.682388, 3.848528, 13.413401], [15.507596, 10.075451, 15.898639], [9.624139, 1.018163, 14.658106], [7.664185, 0.449157, 13.415286], [4.723245, 3.283756, 15.899378], [5.212819, 5.26474, 14.655413], [3.249142, 4.701523, 13.414332], [12.076654, 10.926377, 15.899246], [6.193393, 1.869647, 14.655865], [4.232516, 1.305183, 13.415307], [2.27152, 0.735455, 15.89887], [2.762395, 2.718178, 14.657246], [13.544863, 2.154291, 13.425603], [6.193224, 9.2275, 15.899185], [0.309743, 0.16969, 14.659003], [17.471993, 10.639768, 13.423026]]}}, "run_times": ["r²SCAN+rVV10 relaxation of a free sheet in VASP, on 9×9 k-points, 2 runs (3 atoms): 196 to 1,118 s each on 16 vCPUs (AMD EPYC, Intel Xeon).", "r²SCAN and HSE06 bands of a free sheet in VASP, on 12×12 k-points (3 atoms): 145 s on 16 vCPUs (Intel Xeon).", "r²SCAN bands of a free sheet with spin–orbit coupling in VASP, on 24×24 k-points (3 atoms): 318 s on 16 vCPUs (Intel Xeon).", "r²SCAN and HSE06 bands of a free sheet in VASP, on 18×18 k-points (3 atoms): 285 s on 16 vCPUs (AMD EPYC).", "r²SCAN bands of a free sheet with spin–orbit coupling in VASP, on 36×36 k-points (3 atoms): 313 s on 16 vCPUs (AMD EPYC).", "r²SCAN+rVV10 search for the stack's spacing in VASP, on 2×2 k-points (75 atoms): 2,049 s on 60 vCPUs (AMD EPYC).", "r²SCAN+rVV10 relaxation of the stack in VASP, on 2×2 k-points (75 atoms): 1,080 s on 60 vCPUs (AMD EPYC).", "r²SCAN+rVV10 energy and dipole of the stack in VASP, on 2×2 k-points (75 atoms): 808 s on 60 vCPUs (AMD EPYC).", "r²SCAN+rVV10 energy and dipole of the stack's lower sheet in VASP, on 2×2 k-points (36 atoms): 897 s on 60 vCPUs (AMD EPYC).", "r²SCAN+rVV10 energy and dipole of the stack's upper sheet in VASP, on 2×2 k-points (39 atoms): 338 s on 60 vCPUs (AMD EPYC)."]}